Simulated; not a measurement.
{"formula": "AgCd2InSe4", "space_group": "I-42m", "property": "surface energy and band edges", "of": {"face": "(1 0 1)", "termination": "half a plane of Ag, with Se at 0.71 Å beneath it as cut"}, "method": {"name": "r²SCAN+rVV10 on a slab, with HSE06 for the band edges that are marked so", "program": "dft", "known_error": "In our tests on ten faces, ionisation energies were on average 0.4 eV off in HSE06 and 0.8 in r²SCAN, and up to 1.1 and 1.7 too low (MgO), and seven faces' affinities 0.3 and 0.4 eV off on average, and up to 0.9 and 1.2; the surface energy is untested."}, "notes": ["The cut leaves half of one plane on each side, and a face that ends in a whole plane can have very different values.", "The cut breaks 4.9 Ag–Se (2.64 Å) and 4.9 Cd–Se (2.64 Å) bonds per nm², for the two new faces together.", "The slab is bare and stoichiometric. A learned potential (PET-OMat) chose its cut and starting positions, from which r²SCAN+rVV10 relaxed it, with its middle held. A reconstruction may have been missed.", "The remaining notes are on the crystal's structure and ground state.", "r²SCAN+rVV10 puts Cu's and Ag's filled d levels too high, so such a compound's gap is typically 0.6 to 1.1 eV too narrow, and can close."], "caution": "Some of these results are doubtful; see the notes after them.", "structure": {"cell": {"a": 6.115, "c": 11.978}, "sites": [["Ag", "2a", 0, 0, 0], ["Cd", "4d", 0, 0.5, 0.25], ["In", "2b", 0, 0, 0.5], ["Se", "8i", 0.2468, 0.2468, 0.3769]], "relaxed_in": "r²SCAN+rVV10", "starting_structure": "a calculated one from the Alexandria database", "slab": {"atoms": 64, "thickness_A": 21.8, "surface_cell": {"a": 6.12, "b": 13.45, "gamma": 90.0}}}, "values": {"surface_energy_J_per_m2": 0.51, "ionisation_energy_eV": 5.76, "electron_affinity_eV": 5.11, "ionisation_energy_hse06_eV": 6.08, "electron_affinity_hse06_eV": 4.89, "gap_at_face_eV": 0.64, "tensile_surface_stress_averaged_over_directions_N_per_m": 0.0, "outer_atoms_move_out_from_slab_middle_A": {"Ag": -1.13}}, "ground_state": {"method": "r²SCAN+rVV10", "program": "dft", "energy_above_hull_meV_per_atom": 1, "magnetic_order": "none"}, "notes_on_the_results": {"notes": ["Relaxing moves Ag atoms by up to 1.2 Å, so the values are of a face that has rearranged, and may no longer end as it was cut."]}, "run_times": {"this_property": ["The learned potential PET-OMat, first guess at the structure, which DFT may not use (8 atoms): 7 s on 4 vCPUs (Intel Xeon).", "The learned potential PET-OMat, screening and relaxations of candidate slabs, 3 runs (at most 128 atoms): from 60 s (1 face) to 3.0 min (13 faces) on 16 vCPUs (Intel Xeon), summing to 5.3 min.", "r²SCAN+rVV10 single point, 6 runs (cell with vacuum): from 25 s (32 atoms, 25 k-points) to 1.9 min (64 atoms, 15 k-points) on 16 vCPUs (AMD EPYC), summing to 5.2 min.", "r²SCAN+rVV10 single point, 7 runs: from 16 s (8 atoms, 150 k-points) to 79 s (24 atoms, 16 k-points, cell with vacuum) on 4 vCPUs, summing to 5.2 min.", "r²SCAN+rVV10 relaxation in a fixed cell (24 atoms, 9 k-points, cell with vacuum, 5 steps): 2.9 min on 4 vCPUs (Intel Xeon Platinum 8488C).", "r²SCAN+rVV10 relaxation in a fixed cell, 4 runs (cell with vacuum): from 30 s (32 atoms, 16 k-points, 2 steps) to 1.8 min (64 atoms, 8 k-points, 5 steps) on 16 vCPUs (AMD EPYC), summing to 3.8 min.", "r²SCAN+rVV10 relaxation in a fixed cell (48 atoms, 8 k-points, cell with vacuum, 7 steps): 7 s on one H100 GPU.", "r²SCAN+rVV10 single point with band energies, 3 runs (cell with vacuum): from 36 s (32 atoms, 25 k-points, bands at 16 k-points) to 2.7 min (64 atoms, 15 k-points, bands at 14 k-points) on 16 vCPUs (AMD EPYC), summing to 4.5 min.", "r²SCAN+rVV10 single point with band energies (8 atoms, 75 k-points, bands at 1 k-point): 8 s on 4 vCPUs (AMD EPYC).", "HSE06 single point (8 atoms, 75 k-points): 12 s on 16 vCPUs (AMD EPYC).", "HSE06 single point, 2 runs (24 atoms, 9 k-points, cell with vacuum): 5.9 to 15 min each on 16 vCPUs (AMD EPYC).", "HSE06 single point (48 atoms, 6 k-points, cell with vacuum): 3.5 h on 32 vCPUs (AMD EPYC).", "Together these used 123 vCPU-hours and 7 s of an H100.", "These runs were for 3 cuts of its faces together."]}}